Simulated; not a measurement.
{"formula": "C14H16O5", "space_group": "P-1", "property": "relaxed structure and formation energy", "method": {"name": "r²SCAN+rVV10", "program": "dft", "known_error": "On molecular and organic crystals with hydrogen in our tests, none with a Hubbard U, it put 14 formation energies 0.1 eV per atom below their measured enthalpies, and made volumes 5% too small, on average. Its competing phases and elements may have used any of our builds. Put on one zero, their energies agreed within 0.13 meV per atom in nine of ten, but about one magnetic run in fifty ended in another state."}, "notes": ["The hull is built from a list of measured and predicted phases of these elements, in the same method. Most of those were relaxed by a learned potential and then loosely by DFT, which in a few left the potential's cell as it was.", "The formation energy leaves out zero-point energy, which matters with so much hydrogen.", "The cohesive energy is relative to free atoms, and not to free molecules.", "An organic compound can lie far above the hull and still keep, since its bonds change only over high barriers.", "The groups are judged by their atoms' distances, and leave out bonds to metals.", "A label such as C1 counts that element's sites, in the structure's order.", "The formation energy is relative to graphite, H₂ molecules and O₂ molecules.", "Our list of phases has no other structure of this formula, so none was compared.", "In a crystal of molecules, the gap in r²SCAN+rVV10 was typically 35 to 45% narrower than by G₀W₀ in our tests."], "values": {"formation_energy_eV_per_atom": -0.319, "energy_above_hull_meV_per_atom": 194, "cohesive_energy_eV_per_atom": 4.88, "band_gap_eV": 3.23, "gap_is_direct": false, "least_direct_gap_eV": 3.24, "density_g_per_cm3": 1.46, "volume_Å3_per_atom": 8.57, "magnetic_order": "none", "covalent_groups_of_non_metals_per_formula_unit": {"C14H16O5": 1}, "dimensions_of_bonding": 0, "is_polar": false, "nearest_neighbours_Å": {"H–O": 0.97, "C–H": 1.08, "C–O": 1.22, "C–C": 1.38}, "neighbours": {"C1": "2 O at 1.22 and 1.32 Å (123° apart) and 1 C at 1.53 Å", "C2": "1 O at 1.22 Å and 2 C at 1.48 and 1.51 Å", "C3": "3 C (2 at 1.40 and 1 at 1.48 Å)", "C4, C5, C6, C10 and C12": "1 H at 1.08 Å and 2 C at 1.38 to 1.40 Å (C–C–C 120 to 121°)", "C7": "3 H (1 at 1.08 and 2 at 1.09 Å) and 1 O at 1.45 Å", "C8": "1 O at 1.41 Å and 3 C (2 at 1.53 and 1 at 1.55 Å)", "C9": "1 H at 1.09 Å and 3 C (1 at 1.51, 1 at 1.53 and 1 at 1.55 Å)", "C11 and C13": "2 H at 1.09 Å (108 to 109° apart) and 2 C at 1.53 to 1.55 Å (C–C–C 105 to 106°)", "C14": "1 H at 1.10 Å, 1 O at 1.41 Å and 2 C at 1.53 and 1.55 Å", "H1, H2, H3, H5, H6, H7, H8, H9, H10, H11, H12, H13, H14 and H15": "1 C at 1.08 to 1.10 Å", "H4 and H16": "1 O at 0.97 to 0.98 Å, facing 1 O at 1.87 to 1.88 Å (O–H···O 143 to 170°)", "O1": "2 C at 1.32 and 1.45 Å (115° apart)", "O2 and O3": "1 C at 1.22 Å", "O4 and O5": "1 H at 0.97 to 0.98 Å and 1 C at 1.41 Å"}, "lowest_mixture_of_other_formulas": [{"formula": "H2O", "space_group": "R-3", "share_of_atoms": 0.429, "formation_energy_eV_per_atom": -1.067, "structure_is_from": "the Materials Project"}, {"formula": "C", "share_of_atoms": 0.357}, {"formula": "CH4", "space_group": "I-43m", "share_of_atoms": 0.214, "formation_energy_eV_per_atom": -0.258, "structure_is_from": "the Materials Project"}], "energy_above_that_mixture_meV_per_atom": 194}, "structure": {"cell": {"a": 6.379, "b": 9.649, "c": 10.888, "alpha": 69.45, "beta": 84.65, "gamma": 72.94}, "sites": [["C", "2i", 0.0242, 0.253, 0.3768], ["C", "2i", 0.0473, 0.2294, 0.1049], ["C", "2i", 0.0717, 0.1994, 0.9789], ["C", "2i", 0.1018, 0.13, 0.7485], ["C", "2i", 0.1024, 0.8279, 0.196], ["C", "2i", 0.1169, 0.7941, 0.0814], ["C", "2i", 0.2116, 0.5313, 0.583], ["C", "2i", 0.2376, 0.1848, 0.3165], ["C", "2i", 0.2438, 0.237, 0.1666], ["C", "2i", 0.2753, 0.1612, 0.9205], ["C", "2i", 0.2762, 0.4002, 0.1228], ["C", "2i", 0.2898, 0.126, 0.8063], ["C", "2i", 0.3978, 0.4014, 0.2389], ["C", "2i", 0.422, 0.2437, 0.3459], ["H", "2i", 0.1133, 0.1026, 0.6594], ["H", "2i", 0.1169, 0.4863, 0.1063], ["H", "2i", 0.1533, 0.5663, 0.4827], ["H", "2i", 0.1638, 0.9961, 0.427], ["H", "2i", 0.2485, 0.8226, 0.2431], ["H", "2i", 0.2733, 0.7619, 0.0356], ["H", "2i", 0.2477, 0.4073, 0.6289], ["H", "2i", 0.3014, 0.4911, 0.2767], ["H", "2i", 0.3534, 0.5723, 0.5827], ["H", "2i", 0.3664, 0.4243, 0.0311], ["H", "2i", 0.3934, 0.159, 0.145], ["H", "2i", 0.4238, 0.1564, 0.9645], ["H", "2i", 0.4477, 0.0957, 0.7614], ["H", "2i", 0.4233, 0.8376, 0.6669], ["H", "2i", 0.4417, 0.5798, 0.7893], ["H", "2i", 0.5016, 0.1522, 0.5305], ["O", "2i", 0.0361, 0.5952, 0.6593], ["O", "2i", 0.0691, 0.8287, 0.5394], ["O", "2i", 0.1308, 0.7512, 0.8414], ["O", "2i", 0.2858, 0.0225, 0.3718], ["O", "2i", 0.4111, 0.2503, 0.4738]], "relaxed_in": "r²SCAN+rVV10", "before_relaxation": {"source": "a measured one from the Crystallography Open Database", "space_group": "P-1", "cell": {"a": 6.563, "b": 9.794, "c": 11.124, "alpha": 70.36, "beta": 83.12, "gamma": 71.59}, "sites": [["C", "2i", 0.0284, 0.247, 0.3848], ["C", "2i", 0.0497, 0.2204, 0.1177], ["C", "2i", 0.0711, 0.1991, 0.9893], ["C", "2i", 0.0976, 0.1465, 0.7558], ["C", "2i", 0.0987, 0.8234, 0.1812], ["C", "2i", 0.1124, 0.7975, 0.065], ["C", "2i", 0.2177, 0.5347, 0.5829], ["C", "2i", 0.2387, 0.1788, 0.3214], ["C", "2i", 0.2423, 0.2275, 0.1751], ["C", "2i", 0.2674, 0.1712, 0.9241], ["C", "2i", 0.2765, 0.3868, 0.1305], ["C", "2i", 0.2801, 0.1445, 0.8078], ["C", "2i", 0.392, 0.3911, 0.2423], ["C", "2i", 0.4177, 0.237, 0.3461], ["H", "2i", 0.105, 0.1285, 0.6763], ["H", "2i", 0.137, 0.4656, 0.1153], ["H", "2i", 0.173, 0.5603, 0.4941], ["H", "2i", 0.19, 0.996, 0.4189], ["H", "2i", 0.227, 0.8202, 0.2169], ["H", "2i", 0.246, 0.777, 0.0191], ["H", "2i", 0.248, 0.432, 0.6209], ["H", "2i", 0.304, 0.4722, 0.276], ["H", "2i", 0.338, 0.5727, 0.5809], ["H", "2i", 0.359, 0.4024, 0.0508], ["H", "2i", 0.369, 0.1561, 0.1538], ["H", "2i", 0.397, 0.169, 0.9594], ["H", "2i", 0.416, 0.1245, 0.763], ["H", "2i", 0.4462, 0.8355, 0.6665], ["H", "2i", 0.468, 0.5921, 0.7837], ["H", "2i", 0.483, 0.1656, 0.5183], ["O", "2i", 0.0371, 0.6029, 0.6546], ["O", "2i", 0.0584, 0.831, 0.5304], ["O", "2i", 0.1214, 0.7681, 0.8243], ["O", "2i", 0.2911, 0.0183, 0.3742], ["O", "2i", 0.4061, 0.2482, 0.4708]]}}, "measured": ["Measured at 150 K: a = 6.563 Å, b = 9.794 Å, c = 11.124 Å, α = 70.36°, β = 83.12° and γ = 71.59° (Truong et al., Organic letters, 2012; COD 1508286). The relaxed volume is 6.1% smaller. In the measured cell, the relaxed fractional coordinates put every atom but H within 0.21 Å of its measured place, and every H within 0.36 Å. A measured place of H is often rough, above all where it was found with X-rays, which hardly see H and put it too near the atom that it is bonded to."], "notes_on_the_results": {"notes": ["DFT reaches this structure both by itself and after a learned potential has taken the relaxation's first steps. No distortion of lower symmetry was looked for, except any that an order of spins or orbitals brings, so the crystal may be unstable against one.", "Its volume ends 6% smaller than in the measured structure from which it began. The calculation leaves out thermal and zero-point expansion.", "The strongest bonds, judged by their lengths, form separate C₁₄H₁₆O₅ groups, and the shortest contact between those is H–O at 1.87 Å. Between atoms other than H it is O–O at 2.72 Å.", "No moments survive from a start with parallel spins.", "The band gap is indirect, from the zone-boundary point k = (0, 0.5, 0) to a point near k = (−0.17, 0.43, 0.28). At their nearest, the two edges' k-points lie 0.25 Å⁻¹ apart. The least direct gap lies at a point near k = (−0.11, 0.48, 0.11). Here k is in the reciprocal axes of the conventional cell."]}, "run_times": {"relaxation_and_ground_state": ["The learned potential PET-MAD, first guess at the structure, which DFT may not use (70 atoms): 91 s on 4 vCPUs (AMD EPYC).", "r²SCAN+rVV10 single point, 2 runs (70 atoms, spin-polarised): 9 s (18 k-points) and 13 s (24 k-points) on 16 vCPUs (AMD EPYC).", "r²SCAN+rVV10 relaxation, 4 runs (70 atoms): from 9 s (24 k-points, 2 steps) to 61 s (18 k-points, 17 steps) on 16 vCPUs, summing to 2.3 min.", "r²SCAN+rVV10 single point with band energies, 2 runs (70 atoms, 24 k-points): 37 s (bands at 85 k-points) and 43 s (bands at 37 k-points) on 16 vCPUs.", "Together these used 70 vCPU-minutes."]}}